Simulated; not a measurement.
{"formula": "Ag3Au2Zn3", "space_group": "Pmmm", "property": "optical response and colour of a metal", "method": {"name": "r²SCAN", "program": "dft", "known_error": "In our tests on 21 metals, its reflectance near 633 nm missed the measured one by 4 percentage points in the median, but by 19 to 28 in copper, TiN and AuAl₂, and in an earlier test by 38 in VN."}, "notes": ["The spectrum is that of independent particles, without local fields or spin–orbit coupling. The free electrons' damping isn't calculated, but taken as 0.1 eV. The transitions between bands are smeared by 0.1 eV, and their lifetimes, which would smooth peaks and dips, are left out.", "A reflectance is a flat surface's at normal incidence, and the colour is that of its mirror reflection in daylight. They and ε are means over polarisations. The film is free-standing and has that mean ε, and the sunlight is AM1.5G. The sphere is far smaller than the wavelength, and a value for a range is a mean over photon energy. The dip is the lowest clear local minimum from 390 to 750 nm, and its place is only rough.", "r²SCAN puts the filled d bands of Ag and Au too high, so any transitions from them begin too low, in a true metal by some tenths of an eV.", "The lowest plasmon is taken as the first energy at which ε₁ rises through zero with an ε₂ under 2, or under 5 if that zero is sharp."], "structure": {"cell": {"a": 4.085, "b": 4.237, "c": 7.417}, "sites": [["Ag", "1a", 0, 0, 0], ["Ag", "2s", 0.5, 0, 0.2626], ["Au", "2r", 0, 0.5, 0.2603], ["Zn", "1c", 0, 0, 0.5], ["Zn", "1f", 0.5, 0.5, 0], ["Zn", "1h", 0.5, 0.5, 0.5]], "relaxed_in": "r²SCAN", "starting_structure": "a calculated one from the Alexandria database"}, "values": {"unscreened_plasma_energy_of_free_electrons_eV": 8.61, "least_unscreened_plasma_energy_over_polarisations_eV": 8.53, "polarisation_of_plasmon_and_onset": "none, as they are those of the mean ε", "lowest_plasmon_eV": null, "interband_onset_eV": null, "reflectance_percent": {"450 nm": 76, "550 nm": 72, "633 nm": 80, "650 nm": 83}, "permittivity_at_633_nm": {"ε1": -15, "ε2": 7.9}, "dip_in_reflectance": {"wavelength_nm": 550, "reflectance_percent": 71}, "interband_ε2": {"0.5 eV": 72, "0.75 eV": 30, "1 eV": 15, "1.25 eV": 8.1, "1.5 eV": 5.4, "2 eV": 7.3, "3 eV": 4.4, "5 eV": 4.2}, "plasmonic_quality_−ε1/ε2_at_633_nm": 1.9, "colour_CIELAB": {"L*": 89, "a*": 3, "b*": -1, "C*": 3}, "sunlight_absorbed_by_an_opaque_piece_percent": 15, "daylight_through_a_10_nm_film_percent": 32, "width_of_hyperbolic_range_eV": 0.0, "absorption_of_a_small_sphere_in_water_um2_per_um3": {"400 to 700 nm": 20, "700 to 1350 nm": 1.1}, "mean_interband_ε2_from_800_to_2500_nm": 21}, "ground_state": {"method": "r²SCAN", "program": "dft", "energy_above_hull_meV_per_atom": 26, "magnetic_order": "none"}, "notes_on_the_results": {"notes": ["The free electrons' plasma energy is 8.61 eV (8.7 along a, 8.6 along b and 8.5 along c). The mean ε₁ first rises through zero at 7.38 eV, but with an ε₂ of 2.8 that is too damped to count as a plasmon. With such a loss a zero counts only if its width is under a fifth of its energy, and this one's width is more than that energy. The mean ε has no plasmon up to 22 eV.", "Up to 8 eV, the mean ε₂ of the transitions between bands has a local peak of 10 at 2.3 eV. It is already over 1 at 0.3 eV, the lowest energy that is looked at, so no onset is given.", "At 633 nm, depending on the polarisation, it reflects 83% along a, 78% along b and 80% along c, a contrast of 4 points by the unrounded values.", "The absorption of a small sphere of it in water has no strong, clear peak between 0.5 and 5 eV, but rises to 102 μm² per μm³ by 5 eV. The sphere's plasmon needs ε₁ near −3.5 and a small ε₂.", "From 7.18 eV to 7.68 eV, ε₁ is negative for one polarisation and positive for another. But to count as hyperbolic it has to be larger in size than ε₂ in both, and no such range is 0.05 eV wide. Within that stretch it comes nearest at 7.45 eV, where ε is 0.10 + 2.8i along a, 0.10 + 2.9i along b and −0.09 + 2.6i along c."]}, "run_times": {"this_property": ["r²SCAN single point with independent-particle optics (8 atoms, 450 k-points, 225-point k-mesh for the optics, 107 bands, k·p interpolation between the k-points): 81 s on 4 vCPUs (AMD EPYC)."]}}